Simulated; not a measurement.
{"formula": "Ag2MnCl6", "space_group": "P2_1/c", "property": "orbital make-up of the electronic states", "method": {"name": "r²SCAN+U (U = 1.7 eV on Mn), with Löwdin's projections of the states", "program": "our DFT code", "known_error": "In our tests on eleven compounds of Cr to Ni, VASP's U, which acts on other orbitals than our DFT code's, gave the d states 1 to 9 points more of the valence edge, in one made the lowest empty state another band's, and moved the d states' centre up by up to 0.4 eV and the anion's p down by up to 0.6 in the five where those were compared, while another choice of orbitals often changes a share by 10 to 60% of itself."}, "notes": ["Our DFT code projects the states on free atoms' orbitals, made orthogonal by Löwdin's method, and our own script averages over energy, so counts and shares are approximate.", "A shell's centre is the mean energy of the middle 80% of its filled states, over all its element's atoms, and its marks are the means around their 10% and 90% points. Its count includes its share of the bonds, so a formally empty shell has one too.", "Energies are from the Fermi level, and states are counted down to −12 eV, or −17 for Cl 3p. A shell may have gaps between its marks, so its centre is a mean and needn't be a level. Weight in a distant band can pull a mark far out, and the centre too.", "The U lowers the filled states of the shell that it acts on and raises the empty ones, so these figures depend on its size.", "Densities of states are of both spins, and are converged to about 5%, except beside narrow peaks and in dips. Those at the Fermi level are averaged over about 0.1 eV, so beside a steep edge they take in its tail.", "The rest of the states lies in shells that aren't named, such as most elements' outer s, or in no orbital, as between the atoms. Most metals' empty p shells aren't projected on, so their neighbours' counts and shares take in part of that weight.", "The remaining notes are on the crystal's structure and ground state.", "r²SCAN+U can choose the wrong magnetic order, or give one to a crystal that really has none.", "With a U, an order of the d orbitals can distort a crystal far more than it really does."], "caution": "The crystal's structure or ground state is in some doubt; see the notes after the results.", "values": {"filled_shells": {"Ag 4d": {"electrons_per_atom": 9.7, "centre_eV": -2.78, "lower_mark_eV": -4.4, "upper_mark_eV": -1.0}, "Mn 3d": {"electrons_per_atom": 5.1, "centre_eV": -4.34, "lower_mark_eV": -5.4, "upper_mark_eV": -2.1}, "Cl 3p": {"electrons_per_atom": 5.5, "centre_eV": -2.84, "lower_mark_eV": -4.8, "upper_mark_eV": -1.0}}, "mean_states_per_eV_per_atom_in_ranges_from_the_fermi_level": {"−1.5 to 0 eV": 0.82, "−0.3 to 0 eV": 0.55, "0 to 0.3 eV": 0.41, "0 to 1.5 eV": 0.15}, "shares_at_the_fermi_level_percent": {"Cl 3p": 58, "Ag 4d": 34, "Mn 3d": 6, "the rest": 2}}, "structure": {"cell": {"a": 6.427, "b": 6.102, "c": 12.417, "beta": 116.1}, "sites": [["Ag", "4e", 0.3217, 0.0056, 0.8179], ["Mn", "2a", 0, 0, 0], ["Cl", "4e", 0.0145, 0.2278, 0.8528], ["Cl", "4e", 0.277, 0.7238, 0.4854], ["Cl", "4e", 0.3416, 0.2267, 0.168]], "relaxed_in": "r²SCAN+U (U = 1.7 eV on Mn)", "starting_structure": "a calculated one from the Alexandria database"}, "ground_state": {"method": "r²SCAN+U", "program": "our DFT code", "energy_above_hull_meV_per_atom": 18, "magnetic_order": "ferromagnetic", "kind_of_order_is_decided_in_this_method": false}, "notes_on_the_results": {"notes": ["Within 1.5 eV of the Fermi level the density of states, per eV and atom and averaged over about 0.1 eV, is highest (1.59) at −1.35 eV. Within 1.5 eV of the Fermi level it is lowest (0.000) at the upper end of that range.", "The remaining notes are on the crystal's structure and ground state.", "The crystal's relaxation began in space group Pnnm with 18 atoms in the primitive cell, and didn't keep that symmetry.", "The electrons with a U may settle in several states, and this is the lowest that a search found in this cell.", "The crystal comes out as a metal with its U, which suits insulators: a U favours moments, and an order of charges or orbitals that would open a gap can be missed."]}, "run_times": {"this_property": ["Our DFT code, r²SCAN+U single point with density of states (36 atoms, 72 k-points, 396-point k-mesh for the density of states, spin-polarised): 14 min on 16 vCPUs (Intel Xeon)."]}}